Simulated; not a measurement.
{"formula": "Zr6IrPd5", "space_group": "Immm", "property": "electric field gradients and quadrupole couplings", "method": {"name": "r²SCAN", "program": "our DFT code", "known_error": "These runs use's own PAW data, which differ from the ground state's."}, "notes": ["The gradients are for atoms at rest. Vzz is the tensor's principal value of largest size. A coupling is the size of eQVzz/h, for the isotope's tabulated quadrupole moment Q (Stone, IAEA, INDC(NDS)-0833, 2021). A site's number counts its element's sites in the structure's order.", "Spin–orbit coupling is left out, which can move the gradients at and beside Ir. In our tests it moved some heavy elements' by next to nothing, and Bi's in Bi₂Se₃ by over half."], "caution": "Some of these results are doubtful; see the notes after them.", "values": {"sites": {"Zr1": {"Vzz_1e21_V_per_m2": 3.89, "asymmetry": 0.96, "isotope": "91Zr", "quadrupole_coupling_size_MHz": 16.5, "highest_NQR_line_MHz": 4.41}, "Zr2": {"Vzz_1e21_V_per_m2": -3.4, "asymmetry": 0.35, "isotope": "91Zr", "quadrupole_coupling_size_MHz": 14.5, "highest_NQR_line_MHz": 4.24}, "Ir": {"Vzz_1e21_V_per_m2": 3.35, "asymmetry": 0.31, "Vzz_axis": "along b", "isotope": "191Ir", "quadrupole_coupling_size_MHz": 66.0, "highest_NQR_line_MHz": 33.5}, "Pd1": {"Vzz_1e21_V_per_m2": -2.51, "asymmetry": 0.4, "isotope": "105Pd", "quadrupole_coupling_size_MHz": 40.1, "highest_NQR_line_MHz": 11.7}, "Pd2": {"Vzz_1e21_V_per_m2": 3.65, "asymmetry": 0.25, "isotope": "105Pd", "quadrupole_coupling_size_MHz": 58.3, "highest_NQR_line_MHz": 17.3}, "Pd3": {"Vzz_1e21_V_per_m2": -3.61, "asymmetry": 0.44, "isotope": "105Pd", "quadrupole_coupling_size_MHz": 57.7, "highest_NQR_line_MHz": 16.7}}}, "structure": {"cell": {"a": 4.618, "b": 6.613, "c": 14.57}, "sites": [["Zr", "4g", 0, 0.2404, 0], ["Zr", "8l", 0, 0.2549, 0.3413], ["Ir", "2b", 0, 0.5, 0.5], ["Pd", "2c", 0.5, 0.5, 0], ["Pd", "4i", 0, 0, 0.1886], ["Pd", "4j", 0.5, 0, 0.3225]], "relaxed_in": "r²SCAN", "starting_structure": "a calculated one from the Alexandria database"}, "ground_state": {"method": "r²SCAN", "program": "our DFT code", "energy_above_hull_meV_per_atom": 85, "magnetic_order": "none"}, "notes_on_the_results": {"notes": ["By Löwdin's projections in our DFT code, Ir's d orbitals hold 7.98 electrons, and dxy + dx²−y² − (dxz + dyz)/2 − dz² is −0.01, with z along the axis of Vzz. These counts move charge from anions to cations, so they compare only between sites with like neighbours, and to about 0.03 electron. A positive imbalance makes Vzz more positive, but uneven p orbitals, which aren't counted, often outweigh it.", "The gradient at Pd1, Pd2 and Pd3 is what is left of large parts that cancel. In our repeats of gradients over 0.3 × 10²¹ V/m² that passed our other checks, our DFT code's and VASP's sizes differed by over a quarter at 3 of 36 sites of Pd.", "The gradient at Ir is less sure than the known error says.", "At Zr1, Zr2, Pd1, Pd2 and Pd3, a coarser mesh of k-points may change the gradient by up to a quarter, or by 0.04 × 10²¹ V/m² where it is small.", "Where the asymmetry is near 1, Vzz's sign and axis say little."]}, "run_times": {"this_property": ["Our DFT code, r²SCAN single point with electric field gradients (12 atoms, 960 k-points): 92 s on 4 vCPUs (Intel Xeon).", "Our DFT code, r²SCAN single point with electric field gradients on a coarser k-mesh as a check (12 atoms, 432 k-points): 31 s on 4 vCPUs (Intel Xeon).", "Our DFT code, r²SCAN single point (12 atoms, 432 k-points): 23 s on 16 vCPUs (Intel Xeon).", "Together these used 14 vCPU-minutes."]}}